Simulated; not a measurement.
{"formula": "NH4AlCl4", "space_group": "I4_1/a", "property": "refractive index and optical absorption", "method": {"name": "r²SCAN+rVV10 by independent particles, moved to HSE06's gap, without excitons, local fields, phonons or spin–orbit coupling", "program": "dft", "known_error": "In our tests on three crystals of molecules or rare-gas atoms the refractive index was 6 to 9% too high, partly because their relaxed cells are denser than the measured ones."}, "notes": ["The onsets rest on HSE06's gap, which is too narrow in such crystals, and leave out excitons, which lower a real edge and so take back much of that error, or reverse it. In our two tests, that gap lay 0.3 and 0.4 eV above the measured edge of absorption.", "The remaining notes are on the crystal's structure and ground state.", "In a crystal of molecules, the gap in r²SCAN+rVV10 was typically 35 to 45% narrower than by G₀W₀ in our tests."], "values": {"refractive_index_at_long_wavelengths": 1.61, "electronic_permittivity": 2.6, "refractive_index_at_589_nm": 1.63, "refractive_index_at_589_nm_by_polarisation": {"across c": 1.62, "along c": 1.64}, "birefringence_at_long_wavelengths": 0.018, "birefringence_at_589_nm": 0.019, "abbe_number": 53, "onset_of_direct_absorption_at_1_per_μm_eV": 6.86, "onset_above_band_gap_eV": 0.14, "onset_of_direct_absorption_at_10_per_μm_eV": 7.76, "direct_absorption_at_589_nm_per_μm": 0, "efficiency_of_an_ideal_solar_cell_0.5_μm_thick_by_direct_absorption_percent": 0.0}, "structure": {"origin_choice": 2, "cell": {"a": 6.709, "c": 15.291}, "sites": [["N", "4a", 0, 0.25, 0.125], ["H", "16f", 0.0248, 0.1282, 0.164], ["Al", "4b", 0, 0.25, 0.625], ["Cl", "16f", 0.1321, 0.4826, 0.7026]], "relaxed_in": "r²SCAN+rVV10", "starting_structure": "a calculated one, made by putting other elements into a structure from the Materials Project or the Crystallography Open Database and relaxing it with the learned potential PET-OMat"}, "ground_state": {"method": "r²SCAN+rVV10", "program": "dft", "energy_above_hull_meV_per_atom": 0, "magnetic_order": "none"}, "notes_on_the_results": {"notes": ["Every transition is moved up by 0.82 eV, which makes the least direct gap 6.73 eV, as in HSE06. That is also its band gap, to within 0.02 eV.", "The transition across r²SCAN+rVV10's least direct gap, at Γ, is allowed: its Kane energy 2|p|²/m is 1.61 eV, as a mean over polarisations (2.4 across c and 0.00 along c). That is summed over the 2 transitions within about 0.03 eV of the lowest.", "Some polarisation reaches 1 per μm at 6.79 eV, and at 7.09 eV all of them do, a spread of 0.30 eV. By axis, it is first reached at 6.79 eV across c and 7.09 eV along c.", "Up to 14 eV, the mean ε₂, smoothed by 0.1 eV, has peaks of 4.7 at 10.4 eV and 4.6 at 11.5 eV."]}, "run_times": {"this_property": ["HSE06 single point with band energies (20 atoms, 16 k-points, bands at 3 k-points): 11 s on 16 vCPUs (Intel Xeon).", "r²SCAN+rVV10 single point with independent-particle optics (20 atoms, 75 k-points, 115 bands, k·p interpolation between the k-points): 99 s on 4 vCPUs (Intel Xeon).", "r²SCAN+rVV10 single point with independent-particle optics (20 atoms, 75 k-points, 1 k-point for the optics, 47 empty bands): 64 s on 4 vCPUs (Intel Xeon).", "Together these used 14 vCPU-minutes."]}}